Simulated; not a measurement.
{"formula": "HoCuP2", "space_group": "P4/nmm", "property": "electron–phonon coupling and superconductivity", "method": {"name": "An attempt at harmonic phonons and their coupling to the electrons by linear response in r²SCAN, without spin–orbit coupling", "program": "our DFT code", "known_error": "In our tests, several metals that have been made had an imaginary phonon in PBEsol, and of the 48 that didn't, three had one in r²SCAN."}, "notes": ["The remaining notes are on the crystal's structure and ground state.", "A real form can lie above another if it is made at high pressure or temperature. DFT can also misrank two forms, as r²SCAN puts rutile above anatase, and hcp Co above bcc.", "Ho is calculated as trivalent, with its 4f electrons held in the core, so their moment and levels are left out. Its PAW file is pslibrary's, regenerated with an added f projector that was set by agreement with VASP."], "caution": "The crystal's structure or ground state is in some doubt; see the notes after the results.", "values": {"electron_phonon_coupling_lambda": null, "superconducting_temperature_without_4f_moments_K": null}, "structure": {"origin_choice": 2, "cell": {"a": 3.696, "c": 9.693}, "sites": [["Ho", "2c", 0.25, 0.25, 0.2689], ["Cu", "2a", 0.75, 0.25, 0], ["P", "2b", 0.75, 0.25, 0.5], ["P", "2c", 0.25, 0.25, 0.8456]], "relaxed_in": "r²SCAN", "starting_structure": "a calculated one from the Materials Project"}, "ground_state": {"method": "r²SCAN", "program": "our DFT code", "energy_above_hull_meV_per_atom": 22, "magnetic_order_without_4f_moments": "none"}, "notes_on_the_results": {"notes": ["No value is given. In r²SCAN it has an imaginary harmonic phonon, of 22.5i meV at Γ. The crystal may distort, or be held by its atoms' own motion, or the functional may be wrong. Over the two modes of that frequency, P has 100% of the atoms' mean square displacement. That displacement is 100% in the plane of a and b. Of the mean square motion between P and its nearest neighbours (P and Cu), 50% is along the bonds and the rest across them.", "The remaining notes are on the crystal's structure and ground state.", "Another structure of this formula, one built by analogy in space group Pnma, lies 15 meV per atom below the crystal."]}, "run_times": {"this_property": ["Our DFT code, r²SCAN single point, 2 runs (8 atoms): 6 s (72 k-points) and 27 s (845 k-points) on 4 vCPUs (Intel Xeon).", "Our DFT code, r²SCAN relaxation (8 atoms, 294 k-points, 3 steps): 12 s on 4 vCPUs (Intel Xeon).", "Our DFT code, r²SCAN DFPT electron–phonon coupling with its ground state, Boltzmann resistivity and Eliashberg equations, stopped early after an imaginary phonon (8 atoms, 486 k-points, 18-point q-mesh): 2.7 min on 60 vCPUs (Intel Xeon).", "Together these used 2.8 vCPU-hours."]}}